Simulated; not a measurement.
{"material": "amorphous SiO₂/largely crystalline HfO₂ with an oxide layer of 50% P and 50% Tc", "family": "dipole layers between amorphous silica and largely crystalline hafnia", "design": {"dopant": "P", "codopant": "Tc", "share": 50}, "added_cations_1e14_per_cm2": {"P": 3.63, "Tc": 3.63}, "method": "Learned potentials made this structure. NEP89 quenched the two films, and PET-MAD relaxed them, and then, with every mass set to 25 u, melted the middle of the stack at 5000 K, held it at 3200 K for 4.5 ps, cooled it to 1400 K in 9 ps and then to 100 K, and relaxed it. r²SCAN at 500 eV (PAW, Γ point, dipole correction) then relaxed it for up to 12 steps, towards 0.12 eV/Å. Atoms tagged 0 stayed where the potentials put them, and those tagged 2 moved as one body. The undoped stacks' and crystalline oxides' values were calculated beforehand in the DFT code, with the same PAW files. A threshold shift is the vacuum step of a blank, which is the same stack with a layer of HfO₂, less this stack's. In trials with P alone, no chain of bonds joined the silica to the hafnia in 3 of 16 cells. The shift of such a cell is that of two separate faces with the oxide between them, and not of a bonded gate stack. In trials with Tc alone, no chain of bonds joined the silica to the hafnia in 8 of 11 cells. The shift of such a cell is that of two separate faces with the oxide between them, and not of a bonded gate stack.", "check_against_measurements": "This method missed its check: for six elements, differences between mean shifts were 0.32 V off, where 0.25 was allowed and predicting no change gives 0.44. That supports a large change's direction, and not its size. The other quantities are unchecked. No measured shift was compared for P. No measured shift was compared for Tc.", "limits": "There is no silicon channel, gate metal or fixed charge, and the layer was put at the interface by hand. The potentials have no explicit long-range electrostatics. PET-MAD's energies favour large dipoles more than r²SCAN's do, so it probably exaggerates differences between layers. The slab's free faces can set its gap. The melt's height is fixed by an assumed volume for each oxide, which the added thickness mostly repeats.", "note": "This is one small glass. Its step scatters from glass to glass by 0.6 to 1.2 V, depending on the layer, so only the mean of many is a prediction. A state's shares are as the DFT code divides it among the atoms, and another division would give other shares.", "zero_of_the_shifts": "The blank only adds HfO₂ to HfO₂, which should shift nothing, yet its vacuum step lies 0.26 ± 0.05 V from that of the stack with no layer, for an unknown cause. So the zero of these shifts is unsure by about that much, and those from the blank were mostly more negative than the measured ones.", "left_out_of_the_mean_because": "the gap was under 0.2 eV", "r2SCAN": {"vacuum_step_hafnia_less_silica_eV": 0.444, "slab_gap_eV": 0.006, "highest_filled_state_shares": {"O": 0.42, "Si": 0.01, "Hf": 0.01, "P": 0.0, "Tc": 0.55}, "lowest_empty_state_shares": {"O": 0.43, "Si": 0.01, "Hf": 0.01, "P": 0.0, "Tc": 0.54}, "threshold_shift_V": -1.589, "largest_force_left_eV_per_angstrom": 1.42, "dopants": {"P": {"effective_coordination_number": 3.89, "oxygen_bond_angstrom": 1.541, "share_of_its_oxygens_on_Si": 0.06, "share_of_its_oxygens_on_Hf": 0.81}, "Tc": {"effective_coordination_number": 3.86, "oxygen_bond_angstrom": 1.752, "share_of_its_oxygens_on_Si": 0.29, "share_of_its_oxygens_on_Hf": 0.24}}, "Si_O_Si_bridges": 43, "oxygens_on_one_Si": 10, "O_O_bonds": 1}, "structure_from_the_learned_potentials": {"cell_angstrom": [10.5, 10.5, 31.0], "elements": "O O O O O O O O O Si O O Si Si O Si Si Si O O O O O O O Si O O O O O Si O O O O O O O O O O Si Si Si O Si O O O Si O O O Si Si O O Si Si Si O Si O Si Si O O Si O Si Si O Hf O O Hf Hf Hf O O Hf Hf O O O O Hf O O O O Hf Hf Hf Hf Hf O O O O Hf Hf O O O Hf O Hf O O O Hf Hf O O Hf O O Hf O Hf O O O Hf Hf O O O O O O Hf O O O O O O O O O O P P O O Tc O O O P O P O O O Tc O O O O O Tc O O O O O O O O O Tc O", "tags": "01101110110101000101001000100111001000011100110111111101000100000100111121112212122111121122111111222112222212221121222222121221111122122212111111111111111111111111111111111111", "positions_angstrom": [[2.528, 2.356, 7.581], [2.66, 7.504, 10.654], [9.327, 0.292, 10.296], [9.384, 2.866, 5.308], [2.905, 4.675, 10.759], [0.666, 6.0, 11.2], [10.192, 9.612, 16.101], [5.701, 1.542, 7.966], [4.326, 2.344, 10.223], [2.429, 8.487, 9.397], [9.777, 0.232, 5.578], [9.68, 8.05, 10.167], [1.121, 2.605, 8.355], [2.484, 6.702, 14.384], [4.651, 5.591, 5.038], [5.046, 5.304, 8.192], [5.757, 1.38, 6.353], [10.052, 9.515, 9.532], [10.267, 6.33, 7.394], [6.789, 0.072, 11.064], [6.161, 8.542, 7.696], [0.676, 4.146, 8.198], [3.96, 10.178, 14.865], [8.3, 8.687, 6.026], [2.06, 7.514, 8.179], [2.782, 2.344, 5.962], [8.174, 2.76, 14.864], [6.246, 7.569, 5.253], [6.214, 5.723, 7.161], [6.118, 8.232, 10.337], [1.205, 9.576, 9.595], [9.708, 6.496, 10.702], [2.756, 3.814, 5.274], [6.211, 10.37, 5.879], [7.192, 2.226, 9.941], [10.495, 1.789, 7.513], [9.468, 9.701, 8.032], [2.093, 6.323, 5.869], [4.251, 1.66, 5.74], [3.903, 9.122, 9.075], [1.609, 2.434, 9.919], [6.18, 3.376, 13.058], [6.706, 8.83, 6.199], [8.045, 3.649, 5.894], [5.332, 9.886, 14.105], [1.556, 5.38, 14.771], [3.29, 5.213, 5.857], [7.64, 8.579, 12.508], [6.352, 0.693, 14.031], [4.738, 6.635, 9.024], [2.923, 3.03, 10.717], [5.658, 4.081, 9.017], [7.198, 6.464, 14.092], [8.69, 6.29, 11.922], [1.117, 7.121, 6.908], [7.987, 1.083, 10.78], [1.428, 1.684, 5.313], [7.371, 4.934, 5.066], [9.78, 4.975, 8.16], [2.27, 6.097, 11.339], [6.162, 5.963, 5.555], [6.855, 2.518, 5.918], [9.676, 9.382, 6.462], [8.59, 4.231, 7.334], [10.389, 1.69, 5.882], [5.246, 8.172, 8.98], [3.717, 4.89, 7.387], [0.492, 8.458, 6.216], [6.414, 9.119, 11.623], [9.21, 5.437, 9.586], [5.698, 2.497, 9.289], [8.244, 7.215, 13.162], [3.484, 9.026, 25.962], [7.155, 3.928, 20.655], [3.666, 0.706, 20.01], [9.376, 10.113, 20.715], [1.735, 2.625, 25.532], [1.735, 7.874, 25.529], [2.872, 9.267, 19.4], [6.986, 6.585, 25.898], [8.365, 2.487, 19.92], [3.484, 5.21, 24.431], [5.235, 7.873, 25.53], [7.426, 5.12, 22.32], [9.013, 7.92, 19.37], [4.818, 8.685, 20.067], [8.569, 5.362, 20.047], [10.488, 10.46, 24.431], [3.758, 3.014, 21.371], [3.842, 10.311, 22.366], [10.482, 3.776, 25.955], [5.233, 9.34, 24.142], [5.106, 8.553, 22.113], [7.702, 0.798, 20.563], [2.201, 6.171, 18.494], [9.432, 5.881, 18.128], [4.892, 1.404, 21.8], [2.403, 7.391, 20.1], [10.486, 6.586, 25.898], [3.486, 1.336, 25.904], [1.735, 4.089, 24.14], [6.737, 7.028, 15.943], [4.08, 8.722, 16.316], [8.737, 9.344, 24.138], [1.737, 1.363, 23.95], [8.738, 6.615, 23.944], [8.735, 2.623, 25.524], [10.486, 9.027, 25.956], [6.66, 8.197, 19.289], [6.982, 3.774, 25.951], [5.231, 1.361, 23.944], [6.986, 1.334, 25.895], [8.716, 6.473, 21.718], [1.704, 6.798, 21.891], [5.235, 6.612, 23.946], [8.693, 7.208, 16.401], [5.233, 2.624, 25.525], [8.734, 4.093, 24.137], [8.74, 1.364, 23.942], [10.484, 5.209, 24.43], [1.737, 6.611, 23.946], [6.985, 10.458, 24.429], [0.525, 5.622, 19.236], [3.485, 3.777, 25.957], [6.477, 10.334, 22.075], [6.984, 5.209, 24.429], [3.485, 10.459, 24.435], [0.014, 5.623, 22.308], [3.079, 5.229, 22.124], [2.224, 0.57, 19.994], [3.34, 7.846, 22.395], [3.703, 2.633, 17.995], [1.738, 9.338, 24.138], [8.736, 7.876, 25.526], [6.955, 7.695, 21.27], [3.484, 6.584, 25.901], [10.485, 1.335, 25.901], [5.232, 4.091, 24.135], [6.023, 8.772, 15.058], [6.985, 9.025, 25.955], [6.694, 2.359, 21.832], [3.2, 4.819, 19.655], [5.858, 1.382, 16.99], [10.455, 8.016, 21.37], [3.863, 4.494, 20.993], [1.446, 4.445, 16.016], [2.813, 8.026, 17.698], [5.732, 1.533, 19.721], [10.325, 8.027, 15.686], [1.803, 3.022, 15.338], [1.498, 7.946, 14.747], [3.828, 7.023, 15.2], [10.035, 8.872, 20.114], [6.141, 4.028, 18.726], [6.827, 4.822, 17.664], [5.3, 4.943, 20.98], [8.249, 4.348, 17.379], [0.144, 3.357, 13.052], [1.408, 2.417, 13.602], [2.785, 6.323, 12.848], [3.802, 10.322, 17.718], [2.714, 2.54, 12.302], [2.576, 4.817, 16.947], [5.625, 8.087, 17.408], [7.251, 2.216, 13.595], [7.208, 10.007, 19.104], [6.041, 5.12, 16.378], [9.578, 7.653, 13.991], [8.412, 1.776, 12.226], [0.085, 4.441, 16.616], [0.702, 9.187, 19.221], [5.132, 9.343, 12.59], [0.502, 7.009, 17.076], [7.154, 6.331, 18.154], [4.72, 1.35, 18.23], [0.921, 0.83, 13.749]]}, "structure_after_r2SCAN": {"cell_angstrom": [10.5, 10.5, 31.0], "elements": "O O O O O O O O O Si O O Si Si O Si Si Si O O O O O O O Si O O O O O Si O O O O O O O O O O Si Si Si O Si O O O Si O O O Si Si O O Si Si Si O Si O Si Si O O Si O Si Si O Hf O O Hf Hf Hf O O Hf Hf O O O O Hf O O O O Hf Hf Hf Hf Hf O O O O Hf Hf O O O Hf O Hf O O O Hf Hf O O Hf O O Hf O Hf O O O Hf Hf O O O O O O Hf O O O O O O O O O O P P O O Tc O O O P O P O O O Tc O O O O O Tc O O O O O O O O O Tc O", "tags": "01101110110101000101001000100111001000011100110111111101000100000100111121112212122111121122111111222112222212221121222222121221111122122212111111111111111111111111111111111111", "positions_angstrom": [[2.528, 2.356, 7.581], [2.624, 7.467, 10.658], [9.144, 0.163, 10.364], [9.384, 2.866, 5.308], [2.852, 4.659, 10.716], [0.613, 5.983, 11.212], [10.168, 8.91, 16.374], [5.701, 1.542, 7.966], [4.277, 2.337, 10.172], [2.396, 8.471, 9.426], [9.777, 0.232, 5.578], [9.606, 7.993, 10.171], [1.121, 2.605, 8.355], [2.49, 6.057, 14.433], [4.651, 5.591, 5.038], [5.046, 5.304, 8.192], [5.757, 1.38, 6.353], [9.974, 9.463, 9.567], [10.267, 6.33, 7.394], [6.597, -0.049, 11.295], [6.161, 8.542, 7.696], [0.676, 4.146, 8.198], [3.57, 9.474, 14.935], [8.3, 8.687, 6.026], [2.06, 7.514, 8.179], [2.782, 2.344, 5.962], [7.666, 2.288, 15.079], [6.246, 7.569, 5.253], [6.214, 5.723, 7.161], [6.141, 8.196, 10.323], [1.137, 9.529, 9.63], [9.643, 6.445, 10.733], [2.756, 3.814, 5.274], [6.211, 10.37, 5.879], [7.08, 2.086, 10.056], [10.495, 1.789, 7.513], [9.468, 9.701, 8.032], [2.093, 6.323, 5.869], [4.251, 1.66, 5.74], [3.882, 9.104, 9.108], [1.575, 2.405, 9.912], [5.772, 2.91, 13.189], [6.706, 8.83, 6.199], [8.045, 3.649, 5.894], [4.993, 9.352, 14.226], [1.924, 4.486, 14.398], [3.29, 5.213, 5.857], [7.508, 8.38, 12.632], [5.921, 0.268, 14.206], [4.727, 6.632, 9.013], [2.893, 3.02, 10.704], [5.671, 4.066, 9.005], [7.038, 6.137, 14.078], [8.612, 6.192, 11.924], [1.117, 7.121, 6.908], [7.814, 0.924, 10.933], [1.428, 1.684, 5.313], [7.371, 4.934, 5.066], [9.78, 4.975, 8.16], [2.218, 6.064, 11.345], [6.162, 5.963, 5.555], [6.855, 2.518, 5.918], [9.676, 9.382, 6.462], [8.59, 4.231, 7.334], [10.389, 1.69, 5.882], [5.238, 8.168, 8.991], [3.717, 4.89, 7.387], [0.492, 8.458, 6.216], [6.294, 8.929, 11.737], [9.188, 5.403, 9.578], [5.671, 2.479, 9.304], [8.106, 6.978, 13.247], [3.009, 8.187, 26.108], [6.723, 3.159, 20.722], [3.374, -0.205, 20.133], [9.006, 9.386, 20.968], [1.26, 1.786, 25.678], [1.261, 7.035, 25.676], [2.467, 8.314, 19.525], [6.512, 5.746, 26.044], [7.965, 1.734, 20.086], [3.01, 4.371, 24.577], [4.761, 7.034, 25.676], [6.938, 4.301, 22.443], [8.599, 7.272, 19.524], [4.378, 7.759, 20.198], [8.101, 4.702, 20.202], [10.014, 9.622, 24.577], [3.226, 2.127, 21.527], [3.417, 9.484, 22.5], [10.008, 2.937, 26.101], [4.759, 8.502, 24.288], [4.641, 7.738, 22.272], [7.326, 0.071, 20.824], [1.772, 5.203, 18.527], [9.002, 5.375, 18.392], [4.474, 0.601, 21.975], [1.801, 6.43, 20.141], [10.011, 5.747, 26.044], [3.012, 0.497, 26.05], [1.261, 3.25, 24.286], [6.417, 6.483, 15.946], [3.762, 8.079, 16.477], [8.263, 8.505, 24.284], [1.263, 0.524, 24.096], [8.264, 5.776, 24.09], [8.26, 1.784, 25.671], [10.011, 8.189, 26.102], [6.252, 7.472, 19.459], [6.508, 2.935, 26.097], [4.757, 0.522, 24.09], [6.512, 0.495, 26.041], [8.222, 5.69, 21.949], [1.23, 5.948, 22.025], [4.76, 5.773, 24.092], [8.364, 6.693, 16.519], [4.759, 1.785, 25.671], [8.26, 3.254, 24.283], [8.266, 0.526, 24.088], [10.01, 4.37, 24.576], [1.263, 5.772, 24.093], [6.511, 9.619, 24.575], [0.076, 4.499, 19.113], [3.011, 2.938, 26.104], [6.029, 9.542, 22.232], [6.51, 4.371, 24.576], [3.011, 9.62, 24.582], [-0.465, 4.807, 22.448], [2.61, 4.385, 22.194], [1.953, -0.316, 20.118], [2.851, 7.035, 22.43], [3.493, 1.85, 17.911], [1.263, 8.499, 24.284], [8.262, 7.037, 25.672], [6.527, 6.932, 21.447], [3.01, 5.746, 26.048], [10.011, 0.496, 26.048], [4.758, 3.252, 24.282], [5.768, 8.279, 15.139], [6.511, 8.187, 26.101], [6.261, 1.59, 21.974], [2.718, 3.865, 19.727], [5.474, 0.143, 17.207], [9.995, 7.219, 21.55], [3.364, 3.585, 21.087], [1.149, 3.784, 15.641], [2.62, 7.065, 17.82], [5.31, 0.918, 19.836], [10.104, 7.328, 15.93], [1.288, 2.252, 15.052], [1.337, 7.006, 15.11], [3.831, 6.367, 15.269], [9.637, 8.151, 20.341], [5.878, 3.333, 18.681], [6.571, 4.205, 17.687], [4.812, 4.0, 21.022], [8.049, 3.828, 17.464], [-0.037, 3.049, 12.682], [1.19, 2.042, 13.203], [2.737, 6.269, 12.845], [3.204, 9.526, 17.87], [2.725, 2.502, 12.269], [2.055, 3.959, 16.847], [5.381, 7.553, 17.476], [6.845, 1.754, 13.74], [6.752, 9.296, 19.394], [5.868, 4.491, 16.349], [9.399, 7.342, 14.159], [8.157, 1.554, 12.436], [-0.291, 4.156, 15.762], [0.313, 8.45, 19.462], [4.952, 8.96, 12.636], [0.131, 6.357, 17.437], [6.742, 5.702, 18.252], [4.317, 0.494, 18.388], [0.874, 0.45, 12.82]]}, "run_times": ["melt and quench of 2 cells with the learned potential PET-MAD, 64 runs (176 atoms): 3,109 to 8,227 s each on 4 vCPUs (AMD EPYC, Intel Xeon).", "r²SCAN relaxation, 126 runs (176 atoms): 161 to 2,006 s each on 16 vCPUs (AMD EPYC, Intel Xeon).", "HSE06 single point, 3 runs (176 atoms): 823 to 1,023 s each on 16 vCPUs (AMD EPYC)."]}